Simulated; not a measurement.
{"material": "amorphous SiO₂/largely crystalline HfO₂ with an oxide layer of 75% Ta and 25% Ba", "family": "dipole layers between amorphous silica and largely crystalline hafnia", "design": {"dopant": "Ta", "codopant": "Ba", "share": 25}, "added_cations_1e14_per_cm2": {"Ba": 1.81, "Ta": 5.44}, "method": "Learned potentials made this structure. NEP89 quenched the two films, and PET-MAD relaxed them, and then, with every mass set to 25 u, melted the middle of the stack at 5000 K, held it at 3200 K for 4.5 ps, cooled it to 1400 K in 9 ps and then to 100 K, and relaxed it. r²SCAN at 500 eV (PAW, Γ point, dipole correction) then relaxed it for up to 12 steps, towards 0.12 eV/Å. Atoms tagged 0 stayed where the potentials put them, and those tagged 2 moved as one body. The undoped stacks' and crystalline oxides' values were calculated beforehand in the DFT code, with the same PAW files. A threshold shift is the vacuum step of a blank, which is the same stack with a layer of HfO₂, less this stack's.", "check_against_measurements": "This method missed its check: for six elements, differences between mean shifts were 0.32 V off, where 0.25 was allowed and predicting no change gives 0.44. That supports a large change's direction, and not its size. The other quantities are unchecked. No measured shift was compared for Ba.", "limits": "There is no silicon channel, gate metal or fixed charge, and the layer was put at the interface by hand. The potentials have no explicit long-range electrostatics. PET-MAD's energies favour large dipoles more than r²SCAN's do, so it probably exaggerates differences between layers. The slab's free faces can set its gap. The melt's height is fixed by an assumed volume for each oxide, which the added thickness mostly repeats.", "note": "This is one small glass. Its step scatters from glass to glass by 0.6 to 1.2 V, depending on the layer, so only the mean of many is a prediction. A state's shares are as the DFT code divides it among the atoms, and another division would give other shares.", "zero_of_the_shifts": "The blank only adds HfO₂ to HfO₂, which should shift nothing, yet its vacuum step lies 0.26 ± 0.05 V from that of the stack with no layer, for an unknown cause. So the zero of these shifts is unsure by about that much, and those from the blank were mostly more negative than the measured ones.", "threshold_shift_of_all_cells_V": {"mean": -0.51, "standard_error": 0.082, "cells": 127, "mean_from_the_stack_with_no_layer": -0.246}, "r2SCAN": {"vacuum_step_hafnia_less_silica_eV": -1.412, "slab_gap_eV": 3.681, "highest_filled_state_shares": {"O": 0.94, "Si": 0.01, "Hf": 0.03, "Ta": 0.01, "Ba": 0.01}, "lowest_empty_state_shares": {"O": 0.36, "Si": 0.01, "Hf": 0.09, "Ta": 0.55, "Ba": 0.0}, "threshold_shift_V": -0.442, "largest_force_left_eV_per_angstrom": 0.087, "dopants": {"Ba": {"effective_coordination_number": 5.37, "oxygen_bond_angstrom": 2.728, "share_of_its_oxygens_on_Si": 0.58, "share_of_its_oxygens_on_Hf": 0.5}, "Ta": {"effective_coordination_number": 4.81, "oxygen_bond_angstrom": 1.93, "share_of_its_oxygens_on_Si": 0.24, "share_of_its_oxygens_on_Hf": 0.69}}, "Si_O_Si_bridges": 44, "oxygens_on_one_Si": 9, "O_O_bonds": 0}, "structure_from_the_learned_potentials": {"cell_angstrom": [10.5, 10.5, 30.0], "elements": "O O O O O O O O O O Si O O Si O Si O Si Si Si O O Si O Si Si O O O O O O O O O Si Si Si Si O O O O Si Si Si Si O O O O O O Si O Si Si Si O Si Si O O O Si O O O O O O O Hf O O Hf O O O Hf Hf O Hf O Hf Hf Hf Hf O Hf O O Hf O O O Hf Hf Hf O O O O O O O O O O O O Hf Hf O Hf Hf O O O Hf O O Hf O O O O O Hf O O O O O O Hf O O Hf O O O O Hf O O O O O O O O Ta O O Ba O Ta Ta Ta O Ta O O Ba Ta O O O", "tags": "0000001010011001100101110011100000010111111100110101001010111010101111111112112222111122112121221122222111122212112212111111212121221221221122221111111111111111111111111", "positions_angstrom": [[5.554, 1.892, 6.361], [6.562, 4.452, 5.853], [10.26, 9.547, 7.798], [0.335, 1.472, 8.917], [4.855, 10.169, 7.726], [3.696, 0.195, 5.385], [9.625, 3.741, 12.292], [0.95, 10.071, 5.472], [1.314, 8.812, 12.872], [6.982, 8.707, 7.826], [5.445, 3.518, 6.655], [2.683, 6.539, 13.667], [4.772, 9.502, 12.55], [2.313, 3.588, 6.289], [0.058, 5.784, 8.064], [3.602, 6.751, 9.557], [1.565, 4.212, 13.328], [0.138, 5.9, 6.45], [1.889, 1.726, 8.521], [1.312, 7.351, 13.745], [4.656, 7.613, 8.631], [3.792, 7.51, 10.991], [0.137, 3.506, 13.57], [8.108, 3.905, 9.863], [2.177, 0.62, 5.845], [10.296, 10.442, 9.127], [4.126, 1.694, 16.843], [9.964, 0.233, 12.221], [8.009, 1.9, 11.489], [8.821, 9.131, 5.768], [3.919, 3.954, 6.197], [5.776, 3.847, 8.245], [0.394, 7.495, 6.1], [2.238, 0.575, 7.453], [6.264, 9.827, 5.585], [5.093, 8.419, 11.372], [7.304, 8.705, 6.213], [0.228, 9.379, 11.752], [0.793, 5.812, 9.489], [9.512, 8.336, 11.651], [8.842, 0.012, 9.874], [6.25, 5.614, 10.225], [3.75, 5.104, 9.502], [2.902, 3.844, 10.181], [7.601, 5.665, 6.295], [6.919, 4.729, 9.049], [6.164, 10.047, 13.299], [6.253, 7.465, 11.842], [7.612, 5.646, 7.918], [1.996, 6.908, 9.284], [9.173, 5.46, 5.849], [7.362, 10.085, 12.209], [2.057, 3.175, 7.836], [10.387, 9.056, 6.256], [0.809, 9.721, 10.256], [5.102, 0.3, 6.241], [6.481, 5.789, 11.87], [5.566, 8.991, 8.591], [1.38, 4.417, 10.092], [8.512, 0.405, 11.446], [8.209, 3.479, 11.461], [7.103, 7.134, 5.758], [5.156, 5.546, 12.911], [1.957, 2.213, 5.423], [9.53, 6.749, 11.906], [1.336, 4.87, 5.939], [5.602, 9.386, 10.138], [6.956, 4.151, 12.212], [3.508, 3.752, 11.682], [10.144, 6.18, 10.544], [2.837, 2.193, 9.807], [5.666, 1.006, 13.804], [5.662, 2.107, 15.491], [1.755, 9.843, 20.584], [0.998, 1.881, 20.941], [1.323, 7.3, 23.083], [3.143, 3.381, 19.745], [4.946, 8.184, 18.249], [8.322, 5.935, 24.558], [10.073, 4.636, 24.187], [4.825, 2.051, 23.086], [4.825, 5.932, 24.555], [10.027, 3.084, 19.895], [8.571, 1.958, 20.988], [2.88, 0.04, 17.277], [2.846, 5.167, 20.626], [6.571, 9.884, 24.185], [6.576, 4.639, 24.186], [0.243, 6.369, 18.172], [6.597, 8.251, 19.677], [6.571, 8.412, 22.793], [1.445, 0.775, 16.093], [1.322, 2.05, 23.087], [0.847, 4.611, 20.299], [1.322, 8.74, 24.608], [8.321, 0.682, 24.562], [3.123, 3.175, 17.723], [10.29, 10.147, 20.618], [10.071, 9.886, 24.186], [3.074, 3.161, 22.801], [10.073, 3.162, 22.799], [8.32, 8.741, 24.605], [4.826, 3.492, 24.612], [4.752, 4.365, 17.548], [7.913, 7.017, 20.819], [4.772, 1.695, 21.012], [7.175, 1.594, 18.481], [4.819, 0.682, 24.558], [10.073, 8.411, 22.796], [3.073, 8.413, 22.796], [1.681, 3.518, 16.476], [8.322, 7.3, 23.08], [2.892, 1.228, 20.355], [3.065, 6.244, 16.58], [4.822, 7.3, 23.081], [3.074, 4.636, 24.188], [1.584, 7.05, 20.927], [1.324, 5.931, 24.556], [7.223, 10.002, 20.18], [6.684, 1.442, 20.411], [9.93, 3.883, 15.028], [10.084, 2.92, 17.935], [10.119, 6.369, 20.225], [9.665, 0.381, 18.916], [8.324, 3.493, 24.612], [3.989, 9.61, 15.895], [10.07, 5.883, 22.6], [3.809, 10.258, 19.215], [8.323, 2.049, 23.087], [5.815, 6.831, 16.182], [1.322, 3.489, 24.615], [3.065, 0.634, 22.601], [2.127, 1.519, 18.491], [3.073, 5.885, 22.601], [10.068, 0.633, 22.602], [3.16, 8.412, 19.895], [4.822, 8.74, 24.609], [6.57, 0.634, 22.601], [5.835, 8.982, 16.287], [2.035, 8.679, 17.956], [1.32, 0.681, 24.56], [6.574, 5.884, 22.598], [6.576, 3.162, 22.798], [3.071, 9.887, 24.186], [4.856, 5.178, 20.935], [8.804, 4.729, 20.188], [4.881, 8.0, 20.871], [7.473, 8.935, 17.736], [6.542, 0.401, 16.359], [0.507, 1.996, 14.069], [6.573, 3.456, 20.016], [9.914, 8.363, 20.035], [6.696, 5.158, 20.558], [4.09, 3.408, 14.513], [0.921, 7.628, 15.343], [7.856, 5.471, 15.002], [0.014, 6.538, 13.196], [0.187, 2.326, 16.139], [4.815, 6.216, 17.618], [8.167, 0.3, 17.66], [6.378, 6.142, 18.922], [3.486, 4.71, 13.334], [6.551, 8.982, 14.443], [6.974, 3.382, 15.667], [2.766, 0.826, 13.649], [1.524, 7.123, 17.069], [3.229, 6.411, 19.074], [8.122, 6.173, 12.344], [9.212, 0.996, 16.274]]}, "structure_after_r2SCAN": {"cell_angstrom": [10.5, 10.5, 30.0], "elements": "O O O O O O O O O O Si O O Si O Si O Si Si Si O O Si O Si Si O O O O O O O O O Si Si Si Si O O O O Si Si Si Si O O O O O O Si O Si Si Si O Si Si O O O Si O O O O O O O Hf O O Hf O O O Hf Hf O Hf O Hf Hf Hf Hf O Hf O O Hf O O O Hf Hf Hf O O O O O O O O O O O O Hf Hf O Hf Hf O O O Hf O O Hf O O O O O Hf O O O O O O Hf O O Hf O O O O Hf O O O O O O O O Ta O O Ba O Ta Ta Ta O Ta O O Ba Ta O O O", "tags": "0000001010011001100101110011100000010111111100110101001010111010101111111112112222111122112121221122222111122212112212111111212121221221221122221111111111111111111111111", "positions_angstrom": [[5.554, 1.892, 6.361], [6.562, 4.452, 5.853], [10.26, 9.547, 7.798], [0.335, 1.472, 8.917], [4.855, 10.169, 7.726], [3.696, 0.195, 5.385], [9.617, 3.863, 12.222], [0.95, 10.071, 5.472], [1.341, 8.936, 12.824], [6.982, 8.707, 7.826], [5.445, 3.518, 6.655], [2.681, 6.697, 13.694], [4.78, 9.584, 12.535], [2.313, 3.588, 6.289], [0.058, 5.784, 8.064], [3.609, 6.769, 9.567], [1.541, 4.434, 13.141], [0.138, 5.9, 6.45], [1.889, 1.726, 8.521], [1.323, 7.532, 13.755], [4.656, 7.613, 8.631], [3.81, 7.536, 11.001], [0.134, 3.738, 13.486], [8.12, 3.926, 9.828], [2.177, 0.62, 5.845], [10.296, 10.442, 9.127], [4.34, 2.278, 16.871], [9.97, 0.315, 12.189], [8.036, 1.975, 11.476], [8.821, 9.131, 5.768], [3.919, 3.954, 6.197], [5.776, 3.847, 8.245], [0.394, 7.495, 6.1], [2.238, 0.575, 7.453], [6.264, 9.827, 5.585], [5.102, 8.468, 11.384], [7.304, 8.705, 6.213], [0.224, 9.453, 11.731], [0.798, 5.836, 9.49], [9.505, 8.416, 11.639], [8.839, 0.045, 9.848], [6.274, 5.674, 10.195], [3.757, 5.123, 9.5], [2.906, 3.861, 10.173], [7.601, 5.665, 6.295], [6.919, 4.729, 9.049], [6.153, 10.251, 13.214], [6.279, 7.527, 11.849], [7.612, 5.646, 7.918], [2.003, 6.927, 9.289], [9.173, 5.46, 5.849], [7.338, 10.176, 12.118], [2.057, 3.175, 7.836], [10.387, 9.056, 6.256], [0.823, 9.747, 10.24], [5.102, 0.3, 6.241], [6.501, 5.85, 11.841], [5.566, 8.991, 8.591], [1.384, 4.432, 10.07], [8.518, 0.481, 11.403], [8.207, 3.55, 11.432], [7.103, 7.134, 5.758], [5.144, 5.631, 12.845], [1.957, 2.213, 5.423], [9.547, 6.833, 11.922], [1.336, 4.87, 5.939], [5.595, 9.408, 10.129], [6.945, 4.219, 12.154], [3.515, 3.781, 11.673], [10.195, 6.242, 10.584], [2.832, 2.202, 9.809], [5.666, 1.231, 13.651], [5.708, 2.436, 15.3], [1.808, 10.591, 20.541], [1.064, 2.651, 20.865], [1.366, 8.131, 23.001], [3.152, 4.118, 19.607], [5.006, 8.862, 18.175], [8.366, 6.765, 24.476], [10.116, 5.466, 24.105], [4.868, 2.882, 23.004], [4.868, 6.762, 24.473], [10.091, 3.822, 19.826], [8.583, 2.754, 20.917], [3.064, 0.655, 17.244], [2.895, 5.865, 20.572], [6.614, 10.715, 24.103], [6.619, 5.469, 24.104], [0.308, 7.008, 18.169], [6.636, 8.966, 19.625], [6.615, 9.242, 22.711], [1.62, 1.3, 16.061], [1.365, 2.88, 23.005], [0.894, 5.349, 20.317], [1.365, 9.571, 24.526], [8.364, 1.513, 24.48], [3.269, 3.798, 17.596], [10.355, 10.867, 20.605], [10.114, 10.716, 24.104], [3.117, 3.992, 22.719], [10.116, 3.992, 22.717], [8.363, 9.572, 24.523], [4.87, 4.322, 24.53], [4.91, 4.995, 17.52], [7.968, 7.784, 20.766], [4.824, 2.5, 20.932], [7.19, 2.266, 18.345], [4.863, 1.513, 24.475], [10.116, 9.242, 22.714], [3.116, 9.243, 22.713], [1.807, 4.064, 16.352], [8.366, 8.13, 22.998], [2.956, 1.974, 20.275], [3.134, 6.798, 16.582], [4.865, 8.131, 22.999], [3.117, 5.466, 24.106], [1.636, 7.821, 20.86], [1.367, 6.761, 24.474], [7.258, 10.756, 20.043], [6.723, 2.219, 20.285], [9.99, 4.241, 14.937], [10.212, 3.598, 17.887], [10.158, 7.103, 20.198], [9.706, 1.124, 18.95], [8.367, 4.323, 24.53], [4.148, 10.246, 15.808], [10.113, 6.713, 22.518], [3.904, 10.938, 19.235], [8.366, 2.88, 23.005], [5.906, 7.373, 16.193], [1.366, 4.32, 24.533], [3.109, 1.464, 22.519], [2.256, 2.174, 18.394], [3.116, 6.715, 22.519], [10.112, 1.464, 22.52], [3.178, 9.12, 19.863], [4.866, 9.57, 24.527], [6.613, 1.464, 22.519], [5.951, 9.511, 16.259], [2.142, 9.318, 17.89], [1.363, 1.512, 24.478], [6.618, 6.714, 22.516], [6.619, 3.993, 22.716], [3.115, 10.718, 24.104], [4.908, 5.791, 20.932], [8.851, 5.472, 20.144], [4.911, 8.678, 20.825], [7.575, 9.493, 17.742], [6.725, 0.885, 16.261], [0.52, 2.274, 14.068], [6.641, 4.205, 19.842], [9.981, 9.096, 19.983], [6.742, 5.862, 20.522], [4.024, 3.599, 14.472], [0.978, 8.007, 15.312], [7.915, 5.898, 15.064], [0.002, 6.712, 13.258], [0.322, 2.825, 16.119], [4.859, 6.827, 17.612], [8.213, 0.893, 17.695], [6.41, 6.862, 18.93], [3.459, 4.874, 13.259], [6.624, 9.303, 14.426], [6.958, 3.768, 15.388], [2.766, 1.041, 13.537], [1.61, 7.713, 17.076], [3.278, 7.105, 19.042], [8.144, 6.236, 12.357], [9.357, 1.522, 16.359]]}, "run_times": ["melt and quench of 2 cells with the learned potential PET-MAD, 64 runs (169 atoms): 2,035 to 5,130 s each on 4 vCPUs (AMD EPYC, Intel Xeon).", "r²SCAN relaxation, 128 runs (169 atoms): 124 to 1,449 s each on 16 vCPUs (AMD EPYC, Intel Xeon).", "HSE06 single point, 4 runs (169 atoms): 440 to 736 s each on 16 vCPUs (AMD EPYC, Intel Xeon)."]}